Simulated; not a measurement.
{"formula": "AuRuTe4", "space_group": "P2/m", "property": "Mössbauer parameters", "of": {"nucleus": "197Au"}, "method": {"name": "r²SCAN+rVV10", "program": "dft", "known_error": "Those of linear gold(I) were 11 to 38% too small, and those of square-planar gold(III) up to 1.9 mm/s off, most of all where the measured one is near zero."}, "notes": ["Spin–orbit coupling is left out, which can move the gradients at and beside Au and Te. In our tests it moved some heavy elements' by next to nothing, and Bi's in Bi₂Se₃ by over half.", "The line was fitted to shifts from −1.47 to +2.45 mm/s, so one outside that range may be further off."], "values": {"sites": {"Au": {"isomer_shift_mm_per_s": null, "quadrupole_splitting_mm_per_s": 3.06, "Vzz_1e21_V_per_m2": 27.7, "asymmetry": 0.49, "Vzz_axis": "at 88° to its shortest bond (to Te)"}}}, "structure": {"cell": {"a": 5.333, "b": 4.032, "c": 7.322, "beta": 90.88}, "sites": [["Au", "1a", 0, 0, 0], ["Ru", "1f", 0, 0.5, 0.5], ["Te", "2m", 0.2866, 0, 0.6151], ["Te", "2n", 0.2295, 0.5, 0.181]], "relaxed_in": "r²SCAN+rVV10", "starting_structure": "a calculated one, made by putting other elements into a structure from the Materials Project or the Crystallography Open Database and relaxing it with the learned potential PET-OMat"}, "ground_state": {"method": "r²SCAN+rVV10", "program": "dft", "energy_above_hull_meV_per_atom": 67, "magnetic_order": "none"}, "notes_on_the_results": {"notes": ["The parameters are for atoms at rest. Velocities are for the γ ray of 77.3 keV. The splitting has the sign of eQVzz, for the ground level's tabulated quadrupole moment Q of +547 mb (Stone, IAEA, INDC(NDS)-0833, 2021).", "At Au the isomer shift comes out as +2.68 mm/s.", "By Löwdin's projections in the DFT code, Au's d orbitals hold 9.58 electrons, and dxy + dx²−y² − (dxz + dyz)/2 − dz² is −0.21, with z along the axis of Vzz. These counts move charge from anions to cations, so they compare only between sites with like neighbours, and to about 0.03 electron. A positive imbalance makes Vzz more positive, but uneven p orbitals, which aren't counted, often outweigh it.", "The isomer shift is against a source in Pt, from the density at the nucleus by a straight line that is fitted to the measured shifts of 12 sites. It misses those by nearly a fifth of their range, so the shift isn't given as a value."]}, "run_times": {"this_property": ["r²SCAN+rVV10 single point with electric field gradients (6 atoms, 2,340 k-points): 47 s on 16 vCPUs (Intel Xeon).", "r²SCAN+rVV10 single point with electric field gradients on a coarser k-mesh as a check (6 atoms, 1,120 k-points): 65 s on 4 vCPUs (Intel Xeon).", "r²SCAN+rVV10 single point (6 atoms, 540 k-points): 14 s on 16 vCPUs (AMD EPYC).", "Together these used 21 vCPU-minutes."]}}